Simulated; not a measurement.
{"formula": "VW2Al", "space_group": "Ama2", "property": "electric field gradients and quadrupole couplings", "method": {"name": "r²SCAN", "program": "dft", "known_error": "In our tests on 74 crystals, 83 quadrupole couplings of various elements lay typically 10% from the measured ones, and within 25% four times in five, though small ones can be far off."}, "notes": ["The gradients are for atoms at rest. Vzz is the tensor's principal value of largest size. A coupling is the size of eQVzz/h, for the isotope's tabulated quadrupole moment Q (Stone, IAEA, INDC(NDS)-0833, 2021). A site's number counts its element's sites in the structure's order.", "Spin–orbit coupling is left out, which can move the gradients at and beside W. In our tests it moved some heavy elements' by next to nothing, and Bi's in Bi₂Se₃ by over half.", "We haven't compared a gradient at W1 and W2 with measurement, so the known error doesn't cover it."], "caution": "Some of these results are doubtful; see the notes after them.", "values": {"sites": {"V": {"Vzz_1e21_V_per_m2": -0.99, "asymmetry": 0.44, "isotope": "51V", "quadrupole_coupling_size_MHz": 1.25, "highest_NQR_line_MHz": 0.263}, "W1": {"Vzz_1e21_V_per_m2": 8.88, "asymmetry": 0.29}, "W2": {"Vzz_1e21_V_per_m2": 24.1, "asymmetry": 0.22}, "Al": {"Vzz_1e21_V_per_m2": -0.49, "asymmetry": 0.9, "Vzz_axis": "at 73° to its shortest bond (to V)", "isotope": "27Al", "quadrupole_coupling_size_MHz": 1.75, "highest_NQR_line_MHz": 0.47}}}, "structure": {"cell": {"a": 4.975, "b": 6.877, "c": 6.906}, "sites": [["V", "4b", 0.25, 0.1275, 0], ["W", "4a", 0, 0, 0.3818], ["W", "4b", 0.25, 0.3757, 0.2517], ["Al", "4b", 0.25, 0.2576, 0.6281]], "relaxed_in": "r²SCAN", "starting_structure": "a calculated one from the Open Quantum Materials Database"}, "ground_state": {"method": "r²SCAN", "program": "dft", "energy_above_hull_meV_per_atom": 18, "magnetic_order": "none"}, "notes_on_the_results": {"notes": ["By Löwdin's projections, Al's p orbital along the axis of Vzz holds 0.89 electrons, and the two across it 0.88 each on average. These counts move charge from anions to cations, so they compare only between sites with like neighbours, and to about 0.03 electron. In our tests an imbalance of under 0.2 electron followed the gradient poorly.", "At V, W1 and W2, a coarser mesh of k-points may change the gradient by up to a quarter, or by 0.04 × 10²¹ V/m² where it is small.", "Where the asymmetry is near 1, Vzz's sign and axis say little."]}, "run_times": {"this_property": ["r²SCAN single point with electric field gradients, 2 runs (8 atoms): 18 s (1,568 k-points) and 33 s (3,168 k-points) on 16 vCPUs (AMD EPYC).", "r²SCAN single point (8 atoms, 700 k-points): 41 s on 4 vCPUs (AMD EPYC).", "Together these used 16 vCPU-minutes."]}}